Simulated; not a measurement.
{"formula": "Hf3Fe2Co", "space_group": "P4/mmm", "property": "plasma frequency and Fermi velocity", "method": {"name": "r²SCAN", "program": "The DFT code and BoltzTraP2 26.3.1", "known_error": "In our tests on 28 metals, its plasma frequencies missed the measured ones by 13% in the median and were mostly too high, most of all in the magnets Fe and FeSn, at 1.7 and 2.6 times the measured."}, "notes": ["BoltzTraP2 interpolated the bands from 1280 irreducible k-points. The sums over the Fermi surface are at 300 K, without spin–orbit coupling, averaged over magnetic domains. The plasma frequency is Drude's, unscreened. All electrons are taken to have one mean free path λ, which isn't calculated. Correlations that make electrons heavier are left out.", "These are the figures of the magnetic order that is given, and can change much with that order.", "The remaining notes are on the crystal's structure and ground state.", "r²SCAN puts the magnetic metals Cr, Fe and Co too low in energy beside many of their compounds, so one that has been made can seem unstable, most of all where that element is among its competing phases.", "r²SCAN can give a metal moments that are too large, or that the real one lacks, and can choose the wrong order."], "caution": "The crystal's structure or ground state is in some doubt; see the notes after the results.", "structure": {"cell": {"a": 3.139, "c": 9.497}, "sites": [["Hf", "1a", 0, 0, 0], ["Hf", "2g", 0, 0, 0.3302], ["Fe", "2h", 0.5, 0.5, 0.167], ["Co", "1d", 0.5, 0.5, 0.5]], "relaxed_in": "r²SCAN", "starting_structure": "a calculated one from the Alexandria database"}, "values": {"plasma_frequency_eV": 3.49, "rms_fermi_velocity_1e5_m_per_s": 4.14, "resistivity_times_mean_free_path_1e-16_ohm_m2": 17.9, "lowest_plasma_frequency_eV": 3.45, "highest_plasma_frequency_eV": 3.57, "resistivity_times_mean_free_path_along_best_axis_1e-16_ohm_m2": 17.4, "resistivity_times_mean_free_path_along_worst_axis_1e-16_ohm_m2": 18.1}, "ground_state": {"method": "r²SCAN", "program": "dft", "energy_above_hull_meV_per_atom": 46, "magnetic_order": "antiferromagnetic", "kind_of_order_is_decided_in_this_method": false}, "notes_on_the_results": {"notes": ["The plasma frequency is 3.45 eV in the ab plane and 3.57 along c, with a root mean square of 3.49. On their own k-mesh, these sums have 0.42 states per eV and atom at the Fermi level.", "The resistivity times λ is 18.1 × 10⁻¹⁶ Ω m² in the ab plane and 17.4 along c, with a harmonic mean of 17.9.", "The remaining notes are on the crystal's structure and ground state.", "The magnetic order is undecided, since the lowest states are too close to rank with confidence.", "In its magnetic order, a distortion strains the crystal by up to 0.9%, which is averaged out in the structure that is given."]}, "run_times": {"this_property": ["r²SCAN single point with band energies, 9 runs (12 atoms, 512 k-points, spin-polarised): from 72 s (bands at 84 k-points) to 1.9 min (bands at 484 k-points) on 16 vCPUs (AMD EPYC), summing to 15 min.", "BoltzTraP2, band interpolation and Boltzmann transport, 4 runs (12 atoms, 16 bands): from 6 s (84 irreducible k-points) to 13 s (1,280 irreducible k-points) on 4 vCPUs (Intel Xeon), summing to 33 s.", "Together these used 3.9 vCPU-hours."]}}